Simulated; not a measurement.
{"formula": "SrGa2O(BO3)2", "space_group": "R32", "property": "refractive index and optical absorption", "method": {"name": "r²SCAN by independent particles, moved to HSE06's gap, without excitons, local fields, phonons or spin–orbit coupling", "program": "dft", "known_error": "In our tests on 54 crystals with direct gaps over 1.2 eV, it missed the refractive index measured below the gap by 3% on average, while Abbe numbers were about a quarter too high, and absorption near the edge was often only half the measured."}, "notes": ["The remaining notes are on the crystal's structure and ground state.", "The gap in r²SCAN is typically 20 to 30% too narrow, by our tests."], "caution": "The crystal's structure or ground state is in some doubt; see the notes after the results.", "values": {"refractive_index_at_long_wavelengths": 1.57, "electronic_permittivity": 2.46, "refractive_index_at_589_nm": 1.58, "refractive_index_at_589_nm_by_polarisation": {"across c": 1.59, "along c": 1.57}, "birefringence_at_long_wavelengths": 0.021, "birefringence_at_589_nm": 0.022, "abbe_number": 61, "onset_of_direct_absorption_at_1_per_μm_eV": 5.81, "onset_above_band_gap_eV": 0.1, "onset_of_direct_absorption_at_10_per_μm_eV": 7.33, "direct_absorption_at_589_nm_per_μm": 0, "efficiency_of_an_ideal_solar_cell_0.5_μm_thick_by_direct_absorption_percent": 0.0}, "structure": {"cell": {"a": 4.938, "c": 24.954}, "sites": [["Sr", "3a", 0, 0, 0], ["Ga", "6c", 0, 0, 0.4301], ["B", "6c", 0, 0, 0.2659], ["O", "3b", 0, 0, 0.5], ["O", "18f", 0.0384, 0.7434, 0.2685]], "relaxed_in": "r²SCAN", "starting_structure": "a calculated one from the Alexandria database"}, "ground_state": {"method": "r²SCAN", "program": "dft", "energy_above_hull_meV_per_atom": 46, "magnetic_order": "none"}, "notes_on_the_results": {"notes": ["Every transition is moved up by 1.19 eV, which makes the least direct gap 5.75 eV, as in HSE06. The band gap in HSE06 is 5.71 eV, and without phonons nothing is absorbed between the two.", "The transition across r²SCAN's least direct gap, at Γ, is weak: its Kane energy 2|p|²/m is 0.96 eV, as a mean over polarisations (1.4 across c and 0.00 along c). That is summed over the 2 transitions within about 0.03 eV of the lowest. The first transition at that point whose mean Kane energy is 1 eV or more lies 1.04 eV higher.", "Some polarisation reaches 1 per μm at 5.78 eV, and at 7.26 eV all of them do, a spread of 1.48 eV. By axis, it is first reached at 5.78 eV across c and 7.26 eV along c.", "Up to 13 eV, the mean ε₂, smoothed by 0.1 eV, has peaks of 1.3 at 8.5 eV, 1.4 at 9.0 eV and 3.1 at 10.1 eV.", "The onsets share the error of HSE06's gap. In our tests on crystals other than halides to which it gave 4 to 6 eV, HSE06 missed 14 measured band gaps by 0.4 eV on average, nearly always too narrow, and 28 edges of absorption by as much, either way.", "The remaining notes are on the crystal's structure and ground state.", "Another structure of this formula, a measured one (COD 6000027) in space group Cmcm, lies 40 meV per atom below the crystal."]}, "run_times": {"this_property": ["HSE06 single point (12 atoms, 32 k-points): 8 s on 16 vCPUs (AMD EPYC).", "r²SCAN single point with independent-particle optics (12 atoms, 108 k-points, 85 bands, k·p interpolation between the k-points): 27 s on 4 vCPUs (AMD EPYC).", "r²SCAN single point with independent-particle optics (12 atoms, 108 k-points, 1 k-point for the optics, 29 empty bands): 10 s on 4 vCPUs (AMD EPYC).", "Together these used 4.6 vCPU-minutes."]}}